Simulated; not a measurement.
{"reaction": "[Cu(C₃H₆NO₂)(H₂O)₄]⁺ + e⁻ ⇌ [Cu(C₃H₆NO₂)(H₂O)] + 3 H₂O", "what": "Reduction of Cu(II) with 1 × β-alaninate, at a net charge of +1, to Cu(I), with no proton", "ligand": {"name": "β-alaninate", "as_a_neutral_molecule": "C₃H₇NO₂", "SMILES_without_its_movable_protons,_and_with_its_donors_numbered": "[NH2:1]CCC([O-:2])=[O:3]"}, "about": "An equilibrium in water at 25 °C and infinite dilution, of the sort that decides what wet etches, cleans and polishes dissolve and keep in solution. A complex here has one central atom, and is given in its lowest form found, with whatever number of bound waters that has. Ions and ligands are crossed to fill series, so many of these species would really precipitate, polymerise or react further, or form too slowly to be seen, and none of that is considered.", "series": ["Reduction of M(II) with 1 × β-alaninate, at a net charge of +1, to M(I), with no proton", "Reduction of Cu(II) with 1 × L, at a net charge of +1, to Cu(I), with no proton", "Reduction of Cu(II) with n × β-alaninate, at a net charge of +2 − n, to Cu(I), with no proton", "Reduction of Cu(II) with 1 × β-alaninate, at a net charge of q, to Cu(I), with no proton"], "method": {"solvent": "There are two models of the water, both inside a continuum. The fuller one gives each solute 12 explicit outer waters, beyond any that are bound to its centre. The other has no outer waters. The continuum has no hydrogen bonds, and hydrates small or highly charged ions too weakly, so without outer waters a reaction that neutralises charge is often too favourable by many powers of ten.", "structures": "The learned potential OrbMol-v2, with a cheap continuum and corrections from DFT, searched the number of bound waters, the donors, the protons' places, the shape and the conformation. The lowest forms were then relaxed in B3LYP-D4 by PySCF, in C-PCM water with SMD's radii, with def2-SVP on H to F, def2-TZVP on heavier atoms (less the main groups' f functions), and diffuse functions on N, chalcogens and halogens. They were ranked by their free energy in ωB97M-V, the main method, less 8 kJ/mol for each bound water, which is our estimate of its gain from outer waters. The lowest was given outer waters, as were any close second and any likely form with one or two more bound waters, which may last only among outer ones. The lowest of those was then taken, by that method and the potential's vibrations, or by DFT's own where those were in doubt. It's used in every method. The model with no outer waters uses the form from which that cluster was begun, which needn't be its own lowest. Except under its clusters, a species is described below as it is with no outer waters.", "outer_waters": "The learned potential searched about 250 arrangements of the outer waters on that form, and B3LYP-D4 relaxed the whole of the likeliest cluster in which the solute keeps its protons and ligands. Its vibrations are from one-sided differences of DFT's forces, less the potential's estimate of their anharmonic error. A solute X has the chemical potential of X(H₂O)₁₂, less that of (H₂O)₁₂ at a twelfth of the liquid's concentration. One minimum so stands for the liquid's many arrangements. Bound waters may come off as it relaxes, which leaves more than 12 outer ones, and those further ones are subtracted at water's own chemical potential. The solute's conformation isn't searched again among the waters, so it may keep an inner hydrogen bond that they would really open. A free ligand, or an ion with only water's ligands, usually has the mean of two or three independent searches. Any CCSD(T) value with outer waters is ωB97M-V's, plus what CCSD(T) changes in the reaction without them, in which each proton is for this counted as H₃O⁺ less H₂O. There is none if a species has another form among the waters.", "free_energies": "All methods share the terms for nuclear motion: a rigid rotor with B3LYP-D4's unscaled harmonic vibrations, from differences of its forces, with Grimme's free-rotor entropy for modes under about 100 cm⁻¹. Small imaginary wavenumbers, which waters' nearly free turns often give, count as real. The terms include the spin's multiplicity and the symmetry number, which for a complex and its clusters is that of its donors on the nearest ideal polyhedron, halved if it's chiral and its ligand isn't. A linear complex has the whole molecule's, if that is larger. Other forms, conformers and orbital degeneracy aren't counted. Solutes are at 1 mol/L, and water is the pure liquid.", "energies": "Final energies are single points by PySCF, in the def2-TZVPD basis with density fitting, in SMD's continuum of water at 25 °C, with SMD18's radii for Br and I and at least 2 Å for each metal. Elements past Kr have def2's scalar-relativistic core potentials, and there is no other relativity, no spin–orbit coupling and no counterpoise correction. The second continuum is C-PCM, with 1.2 times the van der Waals radii (1.32 Å for H, and at least 2.4 Å for metals) and no surface tensions. The values in a vacuum are on the same structures. There most ions with two or more negative charges don't bind their last electrons, which only the basis holds in. Open shells are unrestricted. Several fillings of the centre's open shell were tried where its levels lie close.", "water": "With outer waters, a water molecule's chemical potential is the step from (H₂O)₁₂ to (H₂O)₁₃, by the means of about 16 searches of each. Without them, it's that of one molecule in the continuum, at 55.34 mol/L.", "protons": "With outer waters, the proton's chemical potential is calculated, as the step from (H₂O)₁₂ to H⁺(H₂O)₁₂. Without them it isn't calculated: its hydration free energy is −1112.5 kJ/mol, which Tissandier and colleagues derived from measurements (as given by Kelly, Cramer and Truhlar, J. Phys. Chem. B 111, 408).", "electrons": "The electron is at the standard hydrogen electrode, with H₂ gas at 1 bar calculated in the same method.", "properties": "Charges, spins and Wiberg's bond orders are of ωB97M-V's orbitals in SMD, in intrinsic atomic orbitals that are built on the free atoms' Hartree–Fock orbitals. The frontier levels are that calculation's too, where the lowest empty one is often a diffuse state, and the dipole is about the centre of mass.", "tests": "Of 464 species that were searched again with twice the starts, 13 came out over 14 kJ/mol lower with outer waters, which is 2.5 powers of ten in a constant, and 13 as much higher. The largest fall was 25 kJ/mol. Of 925 searches of outer waters on ions that had several, 1 ended over 25 kJ/mol above their middle one, or the lower of two. Such a stray is left out, but wouldn't be noticed in a complex with a ligand, which nearly always has only one. In 189 reactions with no outer waters, ωB97M-V/def2-QZVPPD was 2.9 kJ/mol from the main method on average (4.2% of their free energies' mean size). In 189 reactions with no outer waters, ωB97M-V by Psi4 was 0.9 kJ/mol from the main method on average (1.3% of their free energies' mean size).", "runs": "The runs below include those on rival forms, whose warnings needn't apply to the forms that are used."}, "results": [{"model": "with 12 outer waters", "equation": "[Cu(C₃H₆NO₂)(H₂O)₄]⁺ + e⁻ ⇌ [Cu(C₃H₆NO₂)(H₂O)] + 3 H₂O", "known_error": "Against 76 potentials that were measured, or follow from measured constants, ωB97M-V's values with 12 outer waters were 0.20 V off on average (34% of their mean size), with a mean error of +0.12. The other methods' average misses were: PBE0-D3(BJ) 0.19, r²SCAN-D4 0.31, CCSD(T) 0.08 (on 12). Between like-charged cases that differ only in the ion or the ligand, the 104 changes were off by 35% of their measured mean size, and 96% of the 83 of 0.2 V or more had the right sign. Within one oxidation state, the 46 changes were off by 14% of their measured mean size, and 100% of the 35 of 0.2 V or more had the right sign. The check of ωB97M-V, whose marks were 0.3 V, 50% and 85%, was passed. For the 4 with this case's charges, the mean error was +0.19. For the 12 with this ion, the mean error was −0.09, with a standard deviation of 0.09. Too few have this ligand to give an error for those.", "scatter": "Independent searches of one solute's outer waters scatter by about 6 kJ/mol, which here is a standard deviation of about 0.08 in the value.", "standard potential against the hydrogen electrode, in V": {"ωB97M-V": -0.06, "PBE0-D3(BJ)": 0.15, "r²SCAN-D4": -0.18}, "agreement": "The 3 methods differ in sign, and span 0.33. They share the structures and the model of the water, whose errors aren't in that spread."}, {"model": "with no outer waters", "equation": "[Cu(C₃H₆NO₂)(H₂O)₄]⁺ + e⁻ ⇌ [Cu(C₃H₆NO₂)(H₂O)] + 3 H₂O", "known_error": "Against 76 potentials that were measured, or follow from measured constants, ωB97M-V's values with no outer waters were 0.47 V off on average (83% of their mean size), with a mean error of +0.43. The other methods' average misses were: PBE0-D3(BJ) 0.36, r²SCAN-D4 0.27, LC-ωPBE-D3(BJ) 0.44, CCSD(T) 0.29 (on 12). Between like-charged cases that differ only in the ion or the ligand, the 104 changes were off by 29% of their measured mean size, and 99% of the 83 of 0.2 V or more had the right sign. Within one oxidation state, the 46 changes were off by 18% of their measured mean size, and 100% of the 35 of 0.2 V or more had the right sign. The check of ωB97M-V, whose marks were 0.3 V, 50% and 85%, was missed. For the 4 with this case's charges, the mean error was +0.48. For the 12 with this ion, the mean error was +0.38, with a standard deviation of 0.18. Too few have this ligand to give an error for those.", "standard potential against the hydrogen electrode, in V": {"ωB97M-V": 0.31, "PBE0-D3(BJ)": 0.11, "r²SCAN-D4": -0.13, "LC-ωPBE-D3(BJ)": 0.35}, "agreement": "The 4 methods differ in sign, and span 0.48, or 155% of ωB97M-V's value. They share the structures and the model of the water, whose errors aren't in that spread.", "in_another_continuum": {"ωB97M-V in C-PCM": 0.3}}], "free_energy's_parts_kJ_per_mol, with H₂ as the reductant": {"ωB97M-V energy in a vacuum": 1042.7, "ωB97M-V SMD solvation": 139.4, "the protons' cited hydration": -1112.5, "B3LYP-D4 nuclear motion, with spin and symmetry": -99.1, "total with no outer waters": -29.6, "ωB97M-V change to the model with outer waters": 35.7, "total with 12 outer waters": 6.1}, "second_search": {"about": "The species were searched again, with twice the starts and other random numbers, and their outer waters once more. The record's other values are the first search's.", "equation": "[Cu(C₃H₆NO₂)(H₂O)₄]⁺ + e⁻ ⇌ [Cu(C₃H₆NO₂)(H₂O)] + 3 H₂O", "ωB97M-V's standard potential against the hydrogen electrode, in V": {"with 12 outer waters": -0.2, "with no outer waters": 0.33}, "ωB97M-V_free_energy_above_the_first_search's_form_with_no_outer_waters_kJ_per_mol": {"[Cu(C₃H₆NO₂)(H₂O)₄]⁺": 1.1, "[Cu(C₃H₆NO₂)(H₂O)]": -0.7}}, "species": [{"species": "[Cu(C₃H₆NO₂)(H₂O)₄]⁺", "spin": "doublet", "spins_tried": ["doublet"], "ωB97M-V_⟨S²⟩": 0.752, "coordination_number": 6, "shape": "octahedral", "opposite_each_other": ["H₂O and H₂O", "H₂O and amine N of C₃H₆NO₂", "H₂O and carboxyl O of C₃H₆NO₂"], "bonds_to_the_centre": [{"donor": "carboxyl O of C₃H₆NO₂", "B3LYP-D4_lengths_Å": [1.966], "ωB97M-V_bond_orders": [0.24]}, {"donor": "amine N of C₃H₆NO₂", "B3LYP-D4_lengths_Å": [1.995], "ωB97M-V_bond_orders": [0.28]}, {"donor": "H₂O", "B3LYP-D4_lengths_Å": [2.06, 2.079, 2.41, 2.413], "ωB97M-V_bond_orders": [0.15, 0.15, 0.06, 0.06]}], "ωB97M-V_charges_e": {"Cu": 1.39, "C₃H₆NO₂": -0.65, "H₂O, on average": 0.06}, "ωB97M-V_spin_on_the_centre": 0.74, "most_positive_proton": {"on": "O", "ωB97M-V_charge_e": 0.436, "B3LYP-D4_bond_length_Å": 0.972}, "ωB97M-V_levels_eV": {"highest filled": -9.976, "lowest empty": -0.423}, "ωB97M-V_dipole_D": 15.29, "ωB97M-V_SMD_solvation_energy_kJ_per_mol": -386.4, "B3LYP-D4_zero_point_energy_kJ_per_mol": 513.1, "symmetry_number": 1, "searched": {"relaxations by the learned potential": 220, "constitutions ranked by DFT": 32, "forms that DFT began to relax": 9}, "other_forms": [{"form": "[Cu(C₃H₆NO₂)(H₂O)₃]⁺", "spin": "doublet", "shape": "square pyramidal", "donors": {"amine N of C₃H₆NO₂": 1, "carboxyl O of C₃H₆NO₂": 1, "H₂O": 3}, "free_energy_above_it_with_no_outer_waters_kJ_per_mol": {"ωB97M-V": -0.3, "PBE0-D3(BJ)": -3.1, "r²SCAN-D4": -1.0, "LC-ωPBE-D3(BJ)": -5.3}}, {"form": "[Cu(C₃H₆NO₂)(H₂O)₂]⁺", "spin": "doublet", "shape": "square planar", "donors": {"amine N of C₃H₆NO₂": 1, "carboxyl O of C₃H₆NO₂": 1, "H₂O": 2}, "free_energy_above_it_with_no_outer_waters_kJ_per_mol": {"ωB97M-V": 12.7, "PBE0-D3(BJ)": 7.3, "r²SCAN-D4": 11.9, "LC-ωPBE-D3(BJ)": 3.8}}], "B3LYP-D4_harmonic_wavenumbers_cm⁻¹": "40i 38 50 63 81 89 99 104 109 116 131 136 140 155 168 178 218 230 269 273 278 337 342 346 353 375 446 477 491 502 612 618 624 648 735 879 901 982 1011 1086 1120 1152 1275 1305 1340 1400 1408 1425 1464 1571 1574 1575 1578 1582 1606 3038 3055 3113 3124 3464 3535 3743 3745 3765 3766 3816 3821 3842 3844", "B3LYP-D4_atoms_Å": "Cu 0.000 0.000 0.000; N -1.668 0.842 -0.700; C -1.488 2.192 -1.272; C -0.464 2.196 -2.400; C 0.982 1.967 -1.978; O 1.225 1.177 -0.989; O 1.898 2.529 -2.607; H -2.060 0.211 -1.406; H -2.346 0.872 0.066; H -1.177 2.865 -0.459; H -2.453 2.558 -1.658; H -0.718 1.409 -3.133; H -0.515 3.152 -2.938; O -1.057 -1.404 1.111; O -0.142 1.395 1.960; O 1.692 -0.841 0.821; O -0.072 -1.683 -1.728; H 0.395 -2.496 -1.481; H -1.714 -1.891 0.586; H -0.240 2.321 1.688; H 1.632 -1.803 0.946; H 0.405 -1.358 -2.507; H 0.695 1.375 2.451; H -1.557 -1.003 1.841; H 2.475 -0.697 0.262", "its_clusters_with_outer_waters": [{"hydrogen_bonds_given_to_the_outer_waters": 9, "hydrogen_bonds_taken_from_them": 6, "ωB97M-V_charge_on_them_e": 0.22, "B3LYP-D4_bonds_to_the_centre_Å": {"carboxyl O of C₃H₆NO₂": [1.991], "amine N of C₃H₆NO₂": [2.0], "H₂O": [2.054, 2.057, 2.489, 2.534]}, "ωB97M-V_chemical_potential_less_that_with_no_outer_waters_kJ_per_mol": -17.6}], "the_first_cluster's_B3LYP-D4_atoms_Å": "Cu 0.000 0.000 0.000; N -1.524 1.054 -0.750; C -1.213 2.430 -1.185; C -0.068 2.462 -2.190; C 1.294 2.111 -1.618; O 1.361 1.320 -0.608; O 2.320 2.599 -2.138; H -1.894 0.519 -1.545; H -2.260 1.069 -0.040; H -0.961 3.023 -0.295; H -2.107 2.881 -1.644; H -0.270 1.757 -3.015; H 0.002 3.460 -2.643; O -1.322 -1.418 0.686; O -0.229 1.184 2.177; O 1.568 -1.105 0.733; O 0.543 -1.244 -2.139; H 0.366 -2.199 -1.960; H -1.888 -1.775 -0.052; H 0.019 2.131 2.059; H 1.289 -2.044 0.900; H 1.515 -1.151 -2.086; H 0.510 0.807 2.698; H -1.934 -0.982 1.339; H 2.275 -1.141 0.033; O -2.321 -1.129 -5.968; H -3.263 -1.253 -6.164; H -1.902 -1.952 -6.267; O 3.275 -1.089 -1.349; H 3.909 -1.809 -1.482; H 3.809 -0.250 -1.328; O 3.099 2.170 1.350; H 2.558 1.800 0.614; H 2.977 1.517 2.070; O -2.682 0.102 2.429; H -1.835 0.609 2.505; H -2.861 -0.246 3.315; O -0.205 -3.855 -1.567; H -1.139 -3.556 -1.531; H 0.067 -3.897 -0.625; O 4.547 1.313 -1.239; H 3.771 1.831 -1.582; H 4.547 1.519 -0.288; O -2.630 -2.439 -1.421; H -2.490 -1.790 -2.163; H -3.574 -2.653 -1.411; O 0.830 3.718 1.821; H 1.723 3.310 1.714; H 0.895 4.262 2.620; O 0.426 -3.494 1.134; H -0.379 -2.947 1.246; H 0.521 -4.052 1.942; O -1.880 -0.633 -3.270; H -0.924 -0.775 -3.096; H -2.023 -0.825 -4.225; O 0.793 -5.102 3.334; H 0.957 -4.611 4.155; H 0.028 -5.664 3.537; O 2.203 0.126 3.078; H 2.094 -0.466 2.296; H 2.528 -0.430 3.801"}, {"species": "[Cu(C₃H₆NO₂)(H₂O)]", "spin": "singlet", "coordination_number": 3, "shape": "T-shaped", "opposite_each_other": ["H₂O and amine N of C₃H₆NO₂"], "bonds_to_the_centre": [{"donor": "amine N of C₃H₆NO₂", "B3LYP-D4_lengths_Å": [1.958], "ωB97M-V_bond_orders": [0.26]}, {"donor": "carboxyl O of C₃H₆NO₂", "B3LYP-D4_lengths_Å": [2.215], "ωB97M-V_bond_orders": [0.07]}, {"donor": "H₂O", "B3LYP-D4_lengths_Å": [1.976], "ωB97M-V_bond_orders": [0.17]}], "ωB97M-V_charges_e": {"Cu": 0.71, "C₃H₆NO₂": -0.81, "H₂O": 0.1}, "most_positive_proton": {"on": "O", "ωB97M-V_charge_e": 0.44, "B3LYP-D4_bond_length_Å": 0.971}, "ωB97M-V_levels_eV": {"highest filled": -8.284, "lowest empty": 0.659}, "ωB97M-V_dipole_D": 14.3, "ωB97M-V_SMD_solvation_energy_kJ_per_mol": -154.6, "B3LYP-D4_zero_point_energy_kJ_per_mol": 322.5, "symmetry_number": 1, "searched": {"relaxations by the learned potential": 220, "constitutions ranked by DFT": 26, "forms that DFT began to relax": 9}, "other_forms": [{"form": "[Cu(C₃H₆NO₂)(H₂O)₃]", "spin": "singlet", "shape": "tetrahedral", "donors": {"amine N of C₃H₆NO₂": 1, "H₂O": 3}, "free_energy_above_it_with_no_outer_waters_kJ_per_mol": {"ωB97M-V": 19.5, "PBE0-D3(BJ)": 18.5, "r²SCAN-D4": 15.2, "LC-ωPBE-D3(BJ)": 26.4}}, {"form": "[Cu(C₃H₆NO₂)(H₂O)₂]", "spin": "singlet", "shape": "T-shaped", "donors": {"amine N of C₃H₆NO₂": 1, "H₂O": 2}, "free_energy_above_it_with_no_outer_waters_kJ_per_mol": {"ωB97M-V": 13.3, "PBE0-D3(BJ)": 11.7, "r²SCAN-D4": 10.1, "LC-ωPBE-D3(BJ)": 16.1}}], "B3LYP-D4_harmonic_wavenumbers_cm⁻¹": "40 56 82 129 137 147 206 273 343 366 421 467 494 575 606 611 684 856 894 966 1003 1082 1111 1155 1279 1303 1344 1389 1414 1435 1464 1560 1581 1585 3039 3047 3097 3111 3467 3527 3749 3820", "B3LYP-D4_atoms_Å": "Cu 0.000 0.000 0.000; N -1.492 -0.938 0.851; C -1.030 -2.050 1.723; C -0.148 -1.569 2.867; C 1.259 -1.058 2.525; O 1.570 -0.855 1.308; O 2.039 -0.855 3.490; H -2.127 -1.309 0.139; H -2.060 -0.289 1.405; H -1.903 -2.574 2.145; H -0.486 -2.768 1.092; H -0.660 -0.763 3.423; H -0.026 -2.392 3.589; O 1.153 1.069 -1.197; H 0.769 1.878 -1.572; H 1.995 1.341 -0.795", "forms_compared_with_outer_waters": {"about": "Each is from its own search, and as DFT left it. Their free energies are by ωB97M-V and the learned potential's vibrations, and are unsure by about 10 kJ/mol. ", "forms": [{"form": "[Cu(C₃H₆NO₂)(H₂O)]", "spin": "singlet", "shape": "linear", "donors": {"amine N of C₃H₆NO₂": 1, "H₂O": 1}, "free_energy_kJ_per_mol": 0}, {"form": "[Cu(C₃H₆NO₂)(H₂O)₃]", "spin": "singlet", "shape": "tetrahedral", "donors": {"amine N of C₃H₆NO₂": 1, "H₂O": 3}, "free_energy_kJ_per_mol": 13}]}, "its_clusters_with_outer_waters": [{"its_form_in_this_cluster": {"form": "[Cu(C₃H₆NO₂)(H₂O)]", "spin": "singlet", "shape": "linear", "donors": {"amine N of C₃H₆NO₂": 1, "H₂O": 1}}, "hydrogen_bonds_given_to_the_outer_waters": 4, "hydrogen_bonds_taken_from_them": 4, "ωB97M-V_charge_on_them_e": -0.04, "B3LYP-D4_bonds_to_the_centre_Å": {"amine N of C₃H₆NO₂": [1.925], "H₂O": [1.918]}, "ωB97M-V_chemical_potential_less_that_with_no_outer_waters_kJ_per_mol": -16.0}], "the_first_cluster's_B3LYP-D4_atoms_Å": "Cu 0.000 0.000 0.000; N -1.260 -1.117 0.933; C -0.755 -2.389 1.508; C 0.190 -2.161 2.679; C 1.491 -1.428 2.374; O 2.020 -1.550 1.229; O 1.999 -0.740 3.307; H -1.988 -1.347 0.242; H -1.730 -0.574 1.673; H -1.607 -2.992 1.861; H -0.260 -2.958 0.710; H -0.324 -1.627 3.493; H 0.482 -3.144 3.088; O 1.138 1.110 -1.074; H 1.657 0.540 -1.711; H 1.830 1.582 -0.535; O 4.165 2.480 4.411; H 3.314 2.444 3.911; H 4.682 3.173 3.973; O 3.075 2.151 0.439; H 3.651 1.335 0.509; H 3.645 2.873 0.134; O 1.704 -2.699 -1.158; H 1.752 -2.374 -0.220; H 2.105 -3.580 -1.166; O 1.871 2.018 2.903; H 1.885 1.044 3.051; H 2.309 2.134 2.026; O -2.995 -2.111 -1.330; H -2.143 -2.149 -1.829; H -3.514 -1.426 -1.776; O 4.658 -0.137 3.535; H 4.623 0.789 3.869; H 3.704 -0.395 3.454; O -2.377 0.635 3.129; H -1.808 1.388 2.832; H -3.285 0.960 3.038; O 4.324 -0.182 0.742; H 3.490 -0.703 0.881; H 4.681 -0.114 1.654; O -0.720 2.662 2.278; H -0.737 2.697 1.309; H 0.215 2.430 2.506; O 5.988 -1.843 5.228; H 6.715 -2.212 4.705; H 5.522 -1.227 4.609; O 2.498 -0.560 -2.668; H 3.452 -0.403 -2.600; H 2.335 -1.396 -2.167; O -0.579 -2.260 -2.645; H -0.363 -1.439 -3.113; H 0.205 -2.433 -2.071"}], "run_times": ["a search by a learned potential (OrbMol-v2, with a cheap continuum), with single points and forces by B3LYP-D4 in C-PCM water in PySCF, 4 runs (22 to 28 atoms): 476 to 1,242 s each on 16 vCPUs (AMD EPYC).", "relaxation of the likeliest forms by B3LYP-D4 in C-PCM water, in PySCF, 2 runs (28 atoms): 909 to 2,187 s each on 16 vCPUs (AMD EPYC).", "a search by a learned potential (OrbMol-v2, with a cheap continuum), with single points by B3LYP-D4 in C-PCM water in PySCF (3 atoms): 18 s on 8 vCPUs (AMD EPYC).", "relaxation of the likeliest forms by B3LYP-D4 in C-PCM water, in PySCF (3 atoms): 17 s on 4 vCPUs (AMD EPYC).", "vibrations by B3LYP-D4 in C-PCM water, in PySCF, 2 runs (2 to 3 atoms): 5 to 7 s each on 4 vCPUs (AMD EPYC).", "def2-TZVPD single points in PySCF, in four functionals in SMD water, and in ωB97M-V also in C-PCM and a vacuum, 18 runs (2 to 28 atoms): 5 to 2,268 s each on 4 vCPUs (AMD EPYC).", "vibrations by B3LYP-D4 in C-PCM water, in PySCF, 12 runs (16 to 25 atoms): 180 to 1,358 s each on 16 vCPUs (AMD EPYC, Intel Xeon).", "a search of outer waters by a learned potential (OrbMol-v2, with a cheap continuum), 6 runs (52 to 61 atoms): 702 to 1,406 s each on 32 vCPUs (AMD EPYC, Intel Xeon).", "relaxation with outer waters by B3LYP-D4 in C-PCM water, in PySCF, 2 runs (61 atoms): 954 to 1,213 s each on 32 vCPUs (AMD EPYC).", "vibrations with outer waters by B3LYP-D4 in C-PCM water, in PySCF, 14 runs (52 to 61 atoms): 1,612 to 2,931 s each on 32 vCPUs (AMD EPYC, Intel Xeon).", "def2-TZVPD single points in PySCF, in three functionals in SMD water, 4 runs (58 to 61 atoms): 895 to 1,546 s each on 32 vCPUs (AMD EPYC, Intel Xeon).", "relaxation of the likeliest forms by B3LYP-D4 in C-PCM water, in PySCF, 2 runs (22 atoms): 733 to 739 s each on 8 vCPUs (AMD EPYC, Intel Xeon).", "relaxation with outer waters by B3LYP-D4 in C-PCM water, in PySCF, 4 runs (52 to 58 atoms): 859 to 1,061 s each on 16 vCPUs (AMD EPYC, Intel Xeon).", "def2-TZVPD single points in PySCF, in three functionals in SMD water, 2 runs (52 atoms): 1,127 to 1,247 s each on 16 vCPUs (AMD EPYC).", "relaxation by B3LYP-D4 in C-PCM water, in PySCF (2 atoms): 17 s on 4 vCPUs (AMD EPYC)."]}